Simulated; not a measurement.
{"film": "amorphous In–Ga–Zn oxide (In:Ga:Zn = 2:3:1)", "defect": "an oxygen vacancy", "method": "Plane-wave PAW DFT in VASP 6.6.1, with the potentials In_d, Ga_d_GW, Zn, O and H, at 450 eV, in a periodic amorphous cell of about 72 metal atoms, made self-consistent at the one k-point (¼, ¼, ¼). Each run begins with a rough one in PBEsol, which in a charged cell gives a BRMIX warning, as it starts from neutral atoms. Every run is a single point at a structure that r²SCAN relaxed in our DFT code, in a cell that a learned potential had quenched. A defect's structure is a minimum from a search about one site. It needn't be the lowest there, nor its charge the stable one. The cell has one defect for about 100 O, and a uniform background cancels any charge. Its O are matched to the perfect film's by the least movement, which also names any vacant site, and a distance from the defect is from the nearest of that site and its H. The O K edge is the absorption of X-rays by one O's 1s electron, in the dipole approximation, as the mean of three polarisations. The cell is made self-consistent, without spin, with a whole 1s electron or half of one taken from that O and from the cell, in the meta-GGA r²SCAN or LAK. With that density held, the empty levels are found at four special k-points. A line's energy is its level, plus the cost in total energy of the whole hole in the same functional, plus one constant for each method, which puts crystalline ZnO's highest peak at 537.6 eV, the median of seven published spectra, which span 1.1 eV. Lines are Gaussians, 1 eV wide at half height, and there are no vibrations or excitations of a second electron. Everything is for 528 to 548 eV. The edge is where the cross-section first reaches 0.25 Mb, the mean energy is weighted by it, and a peak is a maximum that stands out by 3% of the highest. An initial-state shift is the depth of r²SCAN's 1s level with no hole, less the mean in the perfect cell. For that, the levels of the half of the atoms that lie furthest from the defect are aligned with the perfect cell's. The O is the hydroxyl's, or at a vacancy the one within 4 Å whose level the vacancy changes most, up or down. It's compared with the O at the same site of the perfect film. A film's spectrum would be the mean over all its O. In, Ga and Zn count as bonded to O within 2.65, 2.35 and 2.5 Å, and to H within 2.45, 2.2 and 2.25, and H to O within 1.3.", "film's_making": "The film is modelled by 8 cubic, periodic and stoichiometric cells of 174 atoms, with no surface and no hydrogen of their own. A learned potential cooled each from a melt, at 10 K/ps from 1,900 to 700 K, at no pressure. r²SCAN relaxed the cells to zero pressure, though a cube keeps a shear stress of about 1 GPa, and aged them: it put a vacancy (neutral, and +2) or a proton at each O, or a hydride beside each metal atom, relaxed, undid that and relaxed again, and kept any form that was over 0.04 eV lower with no O–O or metal–metal bond. A wider search can still find lower ones. A sputtered or ALD film isn't made so, and its structure may differ.", "known_errors": "At three sites in r²SCAN with a whole hole, a 3×3×3 mesh in place of the four k-points changed the cross-section by 1% on average, and moved the edge and peaks by at most 0.1 eV, though a faint peak can come or go. No larger cell was tried, and no second code has repeated a spectrum.", "lab_check": "Six measured peaks of crystalline β-Ga₂O₃, In₂O₃ and Mg(OH)₂ were compared with our nearest ones. On the scale that we had fixed beforehand, from the highest peaks of ZnO and MgO, r²SCAN's with a whole hole were 1.0 eV off on average, or 30% of the peaks' spacing, which misses our bar of 15%. That matched different peaks of MgO, so after seeing the spectra we set the scale here on ZnO alone. On it the miss is 0.5 eV (15%) with a whole hole in either functional, which is no fresh test. Half a hole does as well on the oxides, but gives no separate first peak in the hydroxide. The heights weren't checked, and we found no measured spectrum of a film like these or of a defect.", "series": "O K edges: oxygen vacancies in amorphous In–Ga–Zn oxide (In:Ga:Zn = 2:3:1)", "cell": {"name": "cell 4, site 97", "atoms_with_no_defect": "In24 Ga36 Zn12 O102", "side_Å": 13.04, "film's_density_g/cm³": 5.81}, "charge": "0", "metals_about_the_vacant_site_in_the_perfect_film": "In3Ga", "atoms_within_4_Å_of_the_defect_or_described_below,_by_their_numbers_in_this_cell,_xyz_in_Å": "the vacant site: 0.00 0.00 0.00; In 22: -1.38 -0.86 -0.54; O 154: -0.84 0.64 1.97; In 8: -0.22 1.43 -1.78; Ga 43: 1.02 0.57 2.22; O 80: 2.13 -0.57 1.27; O 119: -0.02 -2.62 -0.05; O 112: 1.82 -0.70 -1.78; O 165: -0.58 2.66 0.12; In 1: 1.96 -1.99 -0.18; Ga 39: -1.96 1.79 0.88; O 77: -2.83 0.75 -0.41; O 132: -2.38 -1.57 1.30; O 115: 1.70 2.26 -1.63; O 120: 1.80 2.18 1.90; Ga 45: -2.06 -0.51 2.82; O 169: -2.03 -2.56 -1.82; O 156: -1.82 0.24 -3.29; Zn 60: -0.27 -3.49 -1.85; In 4: 3.25 0.90 -2.13", "about_this_form": ["In r²SCAN this form's highest filled level lies 0.3 to 0.7 eV under the conduction edge. "], "O": "atom 156", "is": "the most changed O within 4 Å", "neighbours_(and_how_many_O_each_metal_has)": "In at 2.08 Å (5 O), In at 2.08 Å (6 O), Zn at 2.15 Å (5 O), In at 2.50 Å (5 O)", "from_the_defect_Å": 3.76, "in_the_perfect_film": "In at 2.07 Å (5 O), In at 2.13 Å (6 O), In at 2.14 Å (6 O), In at 2.30 Å (6 O)", "moved_from_there_Å": 0.86, "initial-state_shift_in_r²SCAN_eV": -0.41, "of_which_the_change_from_the_perfect_film_eV": -0.63, "absorption_in_the_perfect_film": {"cross-section_in_Mb_at_every_0.5_eV_from_528_eV": {"r²SCAN, whole hole": "0.00 0.00 0.00 0.00 0.00 0.00 0.02 0.10 0.31 0.71 1.16 1.36 1.01 0.65 0.56 0.52 0.47 0.46 0.49 0.56 0.67 0.76 0.69 0.64 0.70 0.69 0.63 0.51 0.44 0.45 0.48 0.47 0.40 0.35 0.34 0.32 0.30 0.29 0.27 0.28 0.30", "r²SCAN, half a hole": "0.00 0.00 0.00 0.00 0.00 0.02 0.07 0.17 0.35 0.65 1.11 1.36 1.14 0.89 0.75 0.59 0.53 0.54 0.58 0.65 0.80 0.83 0.75 0.80 0.86 0.86 0.74 0.60 0.57 0.62 0.64 0.55 0.48 0.44 0.40 0.37 0.35 0.32 0.31 0.33 0.36", "LAK, whole hole": "0.00 0.00 0.00 0.00 0.00 0.01 0.03 0.12 0.32 0.69 1.12 1.30 0.98 0.65 0.55 0.50 0.45 0.45 0.49 0.55 0.64 0.72 0.65 0.60 0.66 0.67 0.60 0.49 0.42 0.44 0.49 0.48 0.39 0.34 0.33 0.31 0.30 0.29 0.27 0.28 0.31"}, "peaks_in_eV_(and_Mb)": {"r²SCAN, whole hole": "533.4 (1.36), 538.5 (0.76), 540.2 (0.70), 543.2 (0.49)", "r²SCAN, half a hole": "533.5 (1.36), 538.3 (0.84), 540.2 (0.88), 542.8 (0.64)", "LAK, whole hole": "533.4 (1.31), 538.5 (0.72), 540.3 (0.67), 543.2 (0.49)"}, "edge_eV": {"r²SCAN, whole hole": 531.89, "r²SCAN, half a hole": 531.75, "LAK, whole hole": 531.86}, "mean_energy_eV": {"r²SCAN, whole hole": 538.46, "r²SCAN, half a hole": 538.63, "LAK, whole hole": 538.46}}, "absorption_with_the_defect": {"cross-section_in_Mb_at_every_0.5_eV_from_528_eV": {"r²SCAN, whole hole": "0.00 0.00 0.00 0.01 0.06 0.18 0.33 0.47 0.58 0.65 0.65 0.66 0.68 0.66 0.62 0.62 0.63 0.63 0.66 0.72 0.75 0.76 0.78 0.72 0.62 0.54 0.48 0.48 0.45 0.39 0.36 0.32 0.29 0.27 0.27 0.29 0.31 0.31 0.30 0.30 0.31", "r²SCAN, half a hole": "0.00 0.00 0.01 0.06 0.15 0.25 0.39 0.53 0.63 0.67 0.73 0.79 0.77 0.69 0.66 0.68 0.70 0.71 0.77 0.84 0.87 0.94 0.95 0.87 0.79 0.70 0.68 0.64 0.57 0.50 0.42 0.37 0.34 0.32 0.33 0.35 0.34 0.33 0.32 0.33 0.36", "LAK, whole hole": "0.00 0.00 0.00 0.01 0.07 0.20 0.34 0.45 0.56 0.62 0.64 0.68 0.68 0.63 0.59 0.59 0.61 0.61 0.62 0.69 0.72 0.73 0.75 0.69 0.59 0.51 0.46 0.47 0.45 0.39 0.35 0.31 0.28 0.26 0.27 0.29 0.31 0.30 0.29 0.29 0.31"}, "peaks_in_eV_(and_Mb)": {"r²SCAN, whole hole": "534.0 (0.68), 539.0 (0.78)", "r²SCAN, half a hole": "533.6 (0.79), 538.8 (0.96), 545.5 (0.35)", "LAK, whole hole": "533.8 (0.69), 538.9 (0.75)"}, "edge_eV": {"r²SCAN, whole hole": 530.73, "r²SCAN, half a hole": 530.48, "LAK, whole hole": 530.67}, "mean_energy_eV": {"r²SCAN, whole hole": 538.14, "r²SCAN, half a hole": 538.19, "LAK, whole hole": 538.13}}, "change_from_the_perfect_film_eV": {"edge": {"r²SCAN, whole hole": -1.16, "r²SCAN, half a hole": -1.27, "LAK, whole hole": -1.2}, "mean energy": {"r²SCAN, whole hole": -0.32, "r²SCAN, half a hole": -0.44, "LAK, whole hole": -0.33}}, "run_times": ["r²SCAN ground state, with core levels and field gradients, in VASP, 2 runs (173 to 174 atoms): 665 to 878 s each on 16 vCPUs (AMD EPYC, Intel Xeon).", "r²SCAN single point with a core hole, and its absorption at that density, in VASP, 2 runs (173 to 174 atoms): 2,799 to 3,034 s each on 16 vCPUs (AMD EPYC, Intel Xeon).", "r²SCAN single point with half a core hole, and its absorption at that density, in VASP, 2 runs (173 to 174 atoms): 1,497 to 1,754 s each on 16 vCPUs (AMD EPYC, Intel Xeon).", "LAK single point with a core hole, and its absorption at that density, in VASP, 2 runs (173 to 174 atoms): 1,708 to 2,639 s each on 16 vCPUs (AMD EPYC).", "LAK ground state, with core levels and field gradients, in VASP, 2 runs (173 to 174 atoms): 785 to 1,123 s each on 16 vCPUs (AMD EPYC)."]}